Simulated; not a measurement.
{"formula": "La2Pt3Sb", "space_group": "Fmmm", "property": "relaxed structure and formation energy", "method": {"name": "r²SCAN", "program": "our DFT code", "known_error": "On alloys and other crystals with few anions or none in our tests, it missed measured formation enthalpies by 0.05 eV per atom and volumes by 1.5% on average. Its competing phases and elements may have used any of our builds. Put on one zero, their energies agreed within 0.13 meV per atom in nine of ten, but about one magnetic run in fifty ended in another state."}, "notes": ["A learned potential took the relaxation's first steps, and DFT finished it. No distortion of lower symmetry was looked for, except any that an order of spins or orbitals brings, so the crystal may be unstable against one.", "The values with spin–orbit coupling rest on a further run, with no atom moved. All the others leave it out. In our tests on six compounds, our DFT code and VASP differed by 0.01 eV per atom on average in the coupling's effect on the formation energy.", "The hull is built from a list of measured and predicted phases of these elements, in the same method. Most of those were relaxed by a learned potential and then loosely by DFT, which in a few left the potential's cell as it was.", "In our tests the cohesive energies of 22 transition metals missed by 0.4 eV per atom on average, and a compound carries its elements' errors in proportion.", "The states at the Fermi level are averaged over about 0.1 eV.", "A label such as La1 counts that element's sites, in the structure's order.", "The formation energy is relative to double hcp La, fcc Pt and rhombohedral Sb.", "Our list of phases has no other structure of this formula, so none was compared."], "structure": {"cell": {"a": 8.176, "b": 9.137, "c": 15.641}, "sites": [["La", "8f", 0.25, 0.25, 0.25], ["La", "8g", 0.2341, 0, 0], ["Pt", "8i", 0, 0, 0.1663], ["Pt", "16m", 0, 0.2484, 0.0833], ["Sb", "8i", 0, 0, 0.3352]], "relaxed_in": "r²SCAN", "before_relaxation": {"source": "a calculated one from the Alexandria database", "space_group": "Fmmm", "cell": {"a": 8.122, "b": 9.178, "c": 15.771}, "sites": [["La", "8f", 0.25, 0.25, 0.25], ["La", "8g", 0.2351, 0, 0], ["Pt", "8i", 0, 0, 0.1666], ["Pt", "16m", 0, 0.2486, 0.0832], ["Sb", "8i", 0, 0, 0.3351]]}}, "values": {"formation_energy_eV_per_atom": -1.17, "energy_above_hull_meV_per_atom": 83, "cohesive_energy_eV_per_atom": 5.74, "band_gap_eV": 0.0, "states_at_fermi_level_per_eV_per_atom": 0.22, "unenhanced_sommerfeld_coefficient_mJ_per_K2_per_mol_of_atoms": 0.52, "density_g_per_cm3": 11.2, "volume_Å3_per_atom": 24.34, "magnetic_order": "none", "formation_energy_with_spin_orbit_eV_per_atom": -1.139, "band_gap_with_spin_orbit_eV": 0.0, "states_at_fermi_level_with_spin_orbit_per_eV_per_atom": 0.24, "dimensions_of_bonding": 3, "is_polar": false, "nearest_neighbours_Å": {"Pt–Pt": 2.61, "Pt–Sb": 2.63, "La–Pt": 3.23}, "neighbours": {"La1": "8 Pt (4 at 3.31 and 4 at 3.33 Å) and 4 Sb at 3.34 Å", "La2": "10 Pt (2 at 3.23, 4 at 3.24 and 4 at 3.42 Å), 2 Sb at 3.37 Å and 1 La at 3.83 Å", "Pt1": "2 Pt at 2.61 Å, 1 Sb at 2.64 Å and 6 La (2 at 3.23 and 4 at 3.33 Å)", "Pt2": "2 Pt at 2.61 Å, 1 Sb at 2.63 Å and 6 La (2 at 3.24, 2 at 3.31 and 2 at 3.42 Å)", "Sb": "3 Pt (2 at 2.63 and 1 at 2.64 Å) and 6 La (4 at 3.34 and 2 at 3.37 Å)"}, "lowest_mixture_of_other_formulas": [{"formula": "LaPtSb", "space_group": "P6_3mc", "share_of_atoms": 0.5, "formation_energy_eV_per_atom": -1.339, "structure_is_by_analogy": true}, {"formula": "La7Pt16", "space_group": "I-42m", "share_of_atoms": 0.383, "formation_energy_eV_per_atom": -1.148, "structure_is_by_analogy": true}, {"formula": "La3Pt4", "space_group": "R-3", "share_of_atoms": 0.117, "formation_energy_eV_per_atom": -1.23, "structure_is_from": "the Materials Project"}], "energy_above_that_mixture_meV_per_atom": 83}, "notes_on_the_results": {"notes": ["No lower state came from starting with parallel spins.", "It has no gap, as the valence and conduction bands overlap, by at least 0.49 eV.", "With spin–orbit coupling it has no gap, as the valence and conduction bands overlap by at least 0.34 eV. Without it there is none, as they overlap by at least 0.49 eV. The two overlaps come from different k-points, so a change in them needn't all be the coupling's."]}, "run_times": {"relaxation_and_ground_state": ["The learned potential PET-MAD, first guess at the structure, which DFT may not use (12 atoms): 11 s on 4 vCPUs (AMD EPYC).", "Our DFT code, r²SCAN single point, 5 runs (12 atoms): from 25 s (128 k-points, light settings) to 43 s (288 k-points) on 4 vCPUs (Intel Xeon), summing to 2.9 min.", "Our DFT code, r²SCAN relaxation, 2 runs (12 atoms): 16 s (288 k-points, 4 steps) and 23 s (147 k-points, 5 steps) on 16 vCPUs (Intel Xeon).", "Our DFT code, r²SCAN single point with band energies, 2 runs (12 atoms, 189 k-points): 34 s (bands at 137 k-points) and 39 s (bands at 505 k-points) on 16 vCPUs (Intel Xeon).", "Our DFT code, r²SCAN single point with band energies, 2 runs (12 atoms, 189 k-points): 29 s (bands at 11 k-points) and 38 s (bands at 15 k-points) on 4 vCPUs (Intel Xeon).", "Our DFT code, r²SCAN single point with density of states (12 atoms, 75 k-points, 600-point k-mesh for the density of states): 13 s on 16 vCPUs (Intel Xeon).", "Our DFT code, r²SCAN+SOC single point with density of states (12 atoms, 75 k-points, 600-point k-mesh for the density of states): 49 s on 16 vCPUs (Intel Xeon).", "Our DFT code, r²SCAN+SOC single point with band energies (12 atoms, 75 k-points, bands at 12 k-points): 37 s on 16 vCPUs (Intel Xeon).", "Together these used 73 vCPU-minutes."]}}